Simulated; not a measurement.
{"formula": "ZnRuTaO6", "space_group": "P4_2nm", "property": "electric field gradients and quadrupole couplings", "method": {"name": "r²SCAN", "program": "dft", "known_error": "In our tests on 74 crystals, none a known magnet or with a U, 83 quadrupole couplings lay typically 10% from the measured ones, but small ones can be far off, and in four salts with nearly degenerate d orbitals Fe's Mössbauer splittings were mostly 1.6 to 3 times too large."}, "notes": ["The gradients are for atoms at rest. Vzz is the tensor's principal value of largest size. A coupling is the size of eQVzz/h, for the isotope's tabulated quadrupole moment Q (Stone, IAEA, INDC(NDS)-0833, 2021). A site's number counts its element's sites in the structure's order.", "Spin–orbit coupling is left out, which can move the gradients at and beside Ta. In our tests it moved some heavy elements' by next to nothing, and Bi's in Bi₂Se₃ by over half.", "The gradients are those of the magnetic state, whose order, uneven filling of the orbitals or slight distortion can give a site a gradient or an asymmetry that the structure's symmetry forbids. Where it makes a site's atoms differ, the largest is given. An NQR line leaves out the hyperfine field of that order, which would split it.", "The remaining notes are on the crystal's structure and ground state.", "The magnetic orders were compared without spin–orbit coupling, which is strong on Ru, and can change which is lowest.", "r²SCAN can choose the wrong magnetic order, or give one to a crystal that really has none."], "caution": "Some of these results are doubtful; see the notes after them.", "structure": {"cell": {"a": 4.683, "c": 9.098}, "sites": [["Zn", "2a", 0, 0, 0], ["Ru", "2a", 0, 0, 0.3326], ["Ta", "2a", 0, 0, 0.6694], ["O", "4c", 0.189, 0.189, 0.4976], ["O", "4c", 0.2, 0.2, 0.1774], ["O", "4c", 0.2069, 0.2069, 0.8237]], "relaxed_in": "r²SCAN", "starting_structure": "a calculated one from the Alexandria database"}, "values": {"sites": {"Zn": {"Vzz_1e21_V_per_m2": 1.25, "asymmetry": 0.58, "Vzz_axis": "at right angles to c", "isotope": "67Zn", "quadrupole_coupling_size_MHz": 3.69, "highest_NQR_line_MHz": 1.05}, "Ru": {"Vzz_1e21_V_per_m2": 1.2, "asymmetry": 0.73, "isotope": "101Ru", "quadrupole_coupling_size_MHz": 13.3, "highest_NQR_line_MHz": 3.69}, "Ta": {"Vzz_1e21_V_per_m2": 5.92, "asymmetry": 0.68, "isotope": "181Ta", "quadrupole_coupling_size_MHz": 454, "highest_NQR_line_MHz": 92.5}, "O1": {"Vzz_1e21_V_per_m2": 6.34, "asymmetry": 0.58, "isotope": "17O", "quadrupole_coupling_size_MHz": 3.92, "highest_NQR_line_MHz": 1.11}, "O2": {"Vzz_1e21_V_per_m2": -5.69, "asymmetry": 0.93, "isotope": "17O", "quadrupole_coupling_size_MHz": 3.52, "highest_NQR_line_MHz": 0.942}, "O3": {"Vzz_1e21_V_per_m2": 6.91, "asymmetry": 0.63, "isotope": "17O", "quadrupole_coupling_size_MHz": 4.28, "highest_NQR_line_MHz": 1.2}}}, "ground_state": {"method": "r²SCAN", "program": "dft", "energy_above_hull_meV_per_atom": 33, "magnetic_order": "antiferromagnetic"}, "notes_on_the_results": {"notes": ["Where the asymmetry is near 1, Vzz's sign and axis say little.", "The remaining notes are on the crystal's structure and ground state.", "Without a U, the gap in r²SCAN of a compound with moments on an open d shell can be several times too narrow."]}, "run_times": {"this_property": ["r²SCAN single point with electric field gradients (36 atoms, 100 k-points, spin-polarised): 44 s on 16 vCPUs (AMD EPYC)."]}}